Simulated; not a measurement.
{"formula": "Sr4CoSbO8", "space_group": "Cmmm", "property": "dielectric response", "method": {"name": "r²SCAN+U (U = 2.3 eV on Co) finite displacements for the vibrations and the Born charges, by forces and Berry phases, and HSE06 perturbation theory for the electronic permittivity, at 0 K, in its magnetic order and averaged over that order's domains", "program": "dft", "known_error": "In our tests of this method on magnetic insulators in which HSE06 gave a value, most of them with a U, the electronic permittivity was typically 5% from the measured one (12 crystals, whose mean errors reached 10%), and the static one typically 7% (15, many measured at room temperature, whose mean errors reached 21%)."}, "notes": ["Perturbation theory here doesn't take r²SCAN with spin, so the electronic permittivity is HSE06's, on the same structure.", "The indices and the reflectance, at normal incidence, hold well below the gap and above the vibrations, and the polarisability is by Clausius and Mossotti's relation. A single permittivity is a mean over directions, and the single index and the reflectance follow from the mean electronic permittivity. The principal indices are listed lowest first, and the birefringence is their spread.", "Tensors have x along a and y in the plane of a and b, and a Born tensor is that of the atom at its site's listed position, with a row for each direction of the field. An element's sites are numbered in the structure's order.", "The listed frequencies are harmonic, at Γ and transverse, with each degenerate set given once, and a negative one is imaginary. Stability away from Γ wasn't calculated.", "The values leave out spin–orbit coupling.", "The remaining notes are on the crystal's structure and ground state.", "In our tests on oxides, the gap in r²SCAN with a U missed measured ones by 0.5 eV on average, and was about as often too wide as too narrow.", "r²SCAN+U can choose the wrong magnetic order, or give one to a crystal that really has none."], "caution": "Some of these results are doubtful; see the notes after them.", "structure": {"cell": {"a": 5.641, "b": 12.405, "c": 5.635}, "sites": [["Sr", "4i", 0, 0.3553, 0], ["Sr", "4j", 0, 0.142, 0.5], ["Co", "2a", 0, 0, 0], ["Sb", "2c", 0.5, 0, 0.5], ["O", "4i", 0, 0.1568, 0], ["O", "4j", 0, 0.3383, 0.5], ["O", "8o", 0.2547, 0, 0.2549]], "relaxed_in": "r²SCAN+U (U = 2.3 eV on Co)", "starting_structure": "a calculated one, made by putting other elements into a structure from the Materials Project or the Crystallography Open Database and relaxing it with the learned potential PET-OMat"}, "values": {"static_permittivity": 19.6, "electronic_permittivity": 3.85, "ionic_permittivity": 15.7, "refractive_index": 1.96, "principal_refractive_indices": [1.926, 1.927, 2.034], "birefringence": 0.108, "reflectance_below_the_gap": 0.106, "electronic_polarisability_Å3_per_formula_unit": 22.9, "static_permittivity_tensor": [[23.0, 0, 0], [0, 13.0, 0], [0, 0, 22.7]], "electronic_permittivity_tensor": [[3.71, 0, 0], [0, 4.14, 0], [0, 0, 3.71]], "born_charges_e": [{"site": "Sr1", "mean": 2.52, "tensor": [[2.38, 0, 0], [0, 2.84, 0], [0, 0, 2.35]]}, {"site": "Sr2", "mean": 2.45, "tensor": [[2.36, 0, 0], [0, 2.59, 0], [0, 0, 2.39]]}, {"site": "Co", "mean": 3.66, "tensor": [[3.44, 0, 0], [0, 4.09, 0], [0, 0, 3.46]]}, {"site": "Sb", "mean": 4.77, "tensor": [[5.06, 0, 0], [0, 4.25, 0], [0, 0, 5.01]]}, {"site": "O1", "mean": -2.47, "tensor": [[-1.89, 0, 0], [0, -3.61, 0], [0, 0, -1.89]]}, {"site": "O2", "mean": -2.26, "tensor": [[-1.94, 0, 0], [0, -2.91, 0], [0, 0, -1.94]]}, {"site": "O3", "mean": -2.23, "tensor": [[-2.58, 0, -0.72], [0, -1.54, 0], [-0.72, 0, -2.57]]}], "infrared_active_frequencies_cm-1": [91, 102, 138, 140, 144, 197, 212, 230, 231, 240, 245, 291, 296, 359, 363, 375, 447, 578, 674, 675], "permittivity_that_each_adds": [1.98, 2.57, 0.09, 2.59, 1.94, 0.96, 0.01, 0.45, 0.55, 0.0, 0.17, 1.01, 0.97, 1.49, 0.09, 0.06, 0.22, 0.18, 0.19, 0.19], "other_optical_frequencies_cm-1": [-12, 69, 108, 110, 110, 140, 173, 192, 208, 255, 256, 290, 376, 385, 408, 459, 590, 598, 763], "highest_polar_longitudinal_frequency_cm-1": 747}, "ground_state": {"method": "r²SCAN+U", "program": "dft", "energy_above_hull_meV_per_atom": 0, "magnetic_order": "antiferromagnetic", "kind_of_order_is_decided_in_this_method": false}, "notes_on_the_results": {"notes": ["Of the 15.7 that the ions add to the mean permittivity, 2.59 comes from the vibration at 140 cm⁻¹ (kinetic energy 54% Sr and 30% O), 2.57 from that at 102 cm⁻¹ (73% Sr and 19% O) and 1.98 from that at 91 cm⁻¹ (82% Sr and 11% O).", "The lowest optical vibration's kinetic energy is 67% O and 33% Sr, and the highest one's 100% O.", "The lowest frequency is too near zero to tell whether the crystal would distort, since for such a vibration a real one under 27 cm⁻¹ can't be told from an imaginary one.", "By site, the lowest vibration's kinetic energy is 28% Sr2, 23% O3, 22% O2 and 22% O1.", "The structure's symmetry forbids piezoelectricity.", "For comparison, the crystal was relaxed again and calculated wholly in PBEsol, with a U of 3.32 eV on Co. Its volume there is 1.1% smaller. Its gap on the k-mesh is then 1.22 eV. That gives a mean electronic permittivity of 4.68 and no firm static one, with the lowest vibration at 61i cm⁻¹. That relaxation, and any run in PBEsol with phonons or Berry phases, count in this record's times, but not in its values."]}, "run_times": {"this_property": ["r²SCAN+U finite-difference Γ-point phonons with their ground state (28 atoms, 36 k-points, spin-polarised): 7.2 min on 16 vCPUs (AMD EPYC).", "r²SCAN+U single point with Berry-phase polarisation, 27 runs (28 atoms, 80 k-points, spin-polarised): 17 to 71 s each on 16 vCPUs (AMD EPYC), summing to 24 min.", "HSE06 single point (28 atoms, 12 k-points, spin-polarised): 3.8 min on 16 vCPUs (AMD EPYC).", "HSE06 DFPT permittivity and Born charges with their ground state (28 atoms, 12 k-points, further k-points of its own for the field's response, spin-polarised): 4.2 min on 32 vCPUs (AMD EPYC).", "PBEsol+U single point, 2 runs (28 atoms, 24 k-points, spin-polarised): 15 to 23 s each on 4 vCPUs (AMD EPYC).", "PBEsol+U single point (28 atoms, 120 k-points, spin-polarised): 25 s on 16 vCPUs (AMD EPYC).", "PBEsol+U search for the lowest filling of the orbitals (28 atoms, 12 k-points, spin-polarised, light settings): 41 s on 4 vCPUs (AMD EPYC).", "PBEsol+U relaxation (28 atoms, 24 k-points, spin-polarised, 5 steps): 15 s on 16 vCPUs (AMD EPYC).", "PBEsol+U single point with band energies, 3 runs (28 atoms, 120 k-points, spin-polarised): from 22 s (bands at 15 k-points) to 39 s (bands at 63 k-points) on 16 vCPUs (AMD EPYC), summing to 99 s.", "PBEsol+U DFPT Γ-point phonons, permittivity and Born charges with their ground state (28 atoms, 60 k-points, further k-points of its own for the field's response, spin-polarised): 4.0 min on 16 vCPUs (AMD EPYC).", "Together these used 13 vCPU-hours."]}}